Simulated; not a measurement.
{"formula": "Bi2Ti4O11", "space_group": "C2/c", "property": "point defect", "of": {"defect": "Al on Ti's site", "site": ["Ti", "8f", 0.1464, 0.26, 0.0171]}, "method": {"name": "HSE06 supercell at one k-point, with the atoms held where r²SCAN left them after a search in PBEsol, and corrected for its size", "program": "VASP 6.6.1, with our DFT code for the band gap and the permittivities, and pydefect 0.10.1 for the correction"}, "notes": ["Only the nearest neighbours are listed, so longer bonds may be left out.", "In such a compound of Bi and Ti, HSE06's gap may be too wide as well as too narrow, and the levels' depths err with it."], "caution": "Some of these results are doubtful; see the notes after them.", "structure": {"cell": {"a": 14.673, "b": 3.805, "c": 15, "beta": 93.01}, "sites": [["Bi", "8f", 0.1788, 0.1717, 0.3197], ["Ti", "8f", 0.0522, 0.2508, 0.6403], ["Ti", "8f", 0.1464, 0.26, 0.0171], ["O", "4e", 0, 0.7718, 0.25], ["O", "8f", 0.054, 0.2496, 0.9254], ["O", "8f", 0.0786, 0.2519, 0.1285], ["O", "8f", 0.1376, 0.2469, 0.5345], ["O", "8f", 0.1839, 0.259, 0.7228], ["O", "8f", 0.2308, 0.2335, 0.9171]], "relaxed_in": "r²SCAN", "starting_structure": "a measured one from the Crystallography Open Database"}, "values": {"host_band_gap_eV": 3.6, "stable_charges": null, "transition_levels": [{"charges": "+2/-1", "above_valence_band_eV": null, "below_conduction_band_eV": null}]}, "ground_state": {"method": "r²SCAN", "program": "our DFT code", "energy_above_hull_meV_per_atom": 0, "magnetic_order": "none"}, "notes_on_the_results": {"notes": ["Charges from +3 to −1 were calculated, in a supercell of 102 atoms whose images lie 9.3 Å apart. There, at one mean-value k-point, away from Γ, VASP relaxed 16 defect structures with PBEsol, and then, with r²SCAN, the best at each charge that the defect held. A relaxation stops, often at its first step in the second functional, once it is predicted to gain under 4 meV more in the first or 8 meV in the second, and that gain is counted. One that runs out of steps may have up to 50 meV left. The size correction (after Kumagai and Oba) uses a static permittivity of 28 to 72 by axis. Of two sites it is on the one that is lowest at a charge of −1, by 0.16 eV in PBEsol. Its other charges were started only there, and on another site its levels may differ.", "VASP then ran HSE06 on five of the defect's structures and on the perfect cell, with the atoms held. Those are the states that were stable in r²SCAN or might become so, and the hybrid hasn't tested any other charge. The valence-band top is the perfect cell's highest level, moved by r²SCAN's step from its k-point to the true top, and the gap of 3.6 eV is HSE06's by our DFT code. These values leave out spin–orbit coupling, which hardly changes the ground state's gap.", "The study in r²SCAN has these doubts. The closed shell at a charge of +1 came out unstable beside a stable open one, from whose structure it wasn't started. So a lower form or spin of it may have been missed, and its energy and levels aren't settled. The hybrid ran only on its structures, so a level beside a charge of +1 isn't settled here either.", "As the Fermi level rises through the gap, the defect's charge seems to go from +2 to −1. (+2/−1) isn't settled, and came out 0.78 eV above the valence-band top and 2.81 eV below the conduction-band bottom. It takes more than one electron at once (negative U), and there the charge +1 lies 0.20 eV higher and 0 lies 0.32 eV higher.", "Counting from the valence-band top, the study from r²SCAN's energies, in the same gap, has (+2/−1) at 0.67 eV. Not all of that study's levels are settled.", "At a charge of −1, it has 6 O at 1.87 to 1.93 Å, where Ti had 6 O at 1.88 to 2.01 Å. At a charge of +2, with one unpaired electron and 87% of the atoms' spin on two O, it has 6 O at 1.77 to 2.00 Å, where Ti had 6 O at 1.88 to 2.01 Å, and lies 0.4 Å off the site, and one O atom has moved 1.3 Å off its site, and two O have formed a bond of 1.38 Å.", "At a charge of +2, HSE06 leaves a force of 1.3 eV/Å, net of any in the perfect cell, on an atom, so that state might gain up to some tenths of an eV by relaxing.", "The remaining notes are on the crystal's structure and ground state.", "Without spin–orbit coupling, a wide gap in r²SCAN of an oxide of Bi is typically within about 10% of the measured edge of absorption."], "on_the_method": {"known_error": "Only two deep acceptors' levels were checked, which were 0.06 and 0.13 eV deeper than measured."}}, "run_times": {"this_property": ["Our DFT code, r²SCAN single point (34 atoms, 24 k-points): 19 s on 4 vCPUs (AMD EPYC).", "Our DFT code, HSE06 single point with band energies (34 atoms, 24 k-points, bands at 3 k-points): 5.1 min on 16 vCPUs (AMD EPYC).", "Our DFT code, r²SCAN single point with band energies (34 atoms, 54 k-points, bands at 4 k-points): 12 s on 16 vCPUs (AMD EPYC).", "Our DFT code, r²SCAN DFPT Γ-point phonons, permittivity and Born charges with their ground state (34 atoms, 48 k-points, further k-points of its own for the field's response): 2.9 min on 16 vCPUs (AMD EPYC).", "Our DFT code, r²SCAN DFPT Γ-point phonons with their ground state (34 atoms, 150 k-points): 6.1 min on 16 vCPUs (AMD EPYC).", "pydefect, finite-size charge corrections, 26 runs: 2 to 7 s each on 4 vCPUs, summing to 80 s.", "Its runs, timed or not, include those on the perfect crystal, and the semilocal search for the defect's structures."]}}